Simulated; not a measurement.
{"title": "A matched pair for the selective deposition of TaN: Ta(NMe₂)₅, with no inhibitor, on Cu(111) and on SiOCH", "precursor": "Ta(NMe₂)₅ [pentakis(dimethylamido)tantalum]", "series": ["Selective deposition: each precursor, with no inhibitor, on two surfaces. The first is bare Cu(111), and the second is methylated amorphous SiO₂ (a model of SiOCH), with 2.8 Si–CH₃ and 1.4 OH per nm²", "Selective deposition: Ta(NMe₂)₅ [pentakis(dimethylamido)tantalum], with no inhibitor, on two surfaces. The first is bare Cu(111), and the second is each member in turn"], "method": "Plane-wave PAW DFT, on periodic slabs. Learned potentials quenched any glass and proposed the poses and paths, and r²SCAN+rVV10 refined the lowest, so it gives the structures, bond lengths and charges. The other functionals' energies are single points on those structures, with hybrids only where the slab has a gap. A lower pose or path may exist, and only a few sorts of first reaction were searched.", "known_errors": "Such calculations failed our test of whether they predict a measured selectivity. A kinetic rule, which we fixed beforehand, turned their energies into a call of growth on one surface, on the other, or with no selectivity. It was right for 22 of 50 published cases (44%), where always saying “no selectivity” is right for 25. Of the 25 selective cases it got 6 and had 3 backwards, and it called 9 of the other 25 selective. Where all the functionals agreed it was right for 19 of 38. On 24 further cases it got 11, as does that same guess. This tests the slabs, the energies and that rule together, and says nothing of any one energy's accuracy. The simpler comparisons of rates that are given here weren't tested themselves, and neither they nor the methods' agreement should be read as a forecast of whether or where a film grows. Each surface is one small, ideal patch, which is taken to stay as it is. A rate is that of the most reactive site that was found, however scarce, so a face with few such sites can seem as reactive as one with many. Steps, grain boundaries, dirt, later reactions, the precursor's decomposition in the gas and the growth of nuclei are left out, so a ratio of first steps' rates isn't a film's selectivity. This method's transition states missed our check against measurements: r²SCAN+rVV10 put 18 of 19, mostly of small molecules on silicon and metals, lower against the gas than experiments do, and was off by 0.38 eV on average (76% of their mean size, or 3.7 decades in a rate at 250 °C), and rev-vdW-DF2 by 0.30 eV (59%). A second check judged r²SCAN+rVV10's mean errors by pass marks that we fixed beforehand. Its measurements are mostly of small molecules, and its desorptions mostly of weakly bound ones, near 200 K. The 55 free-energy barriers to desorption from metals were 22% off, mostly too high, which passes, but is no better than guessing one value for all (rev-vdW-DF2 was 30% off, mostly too low, and misses). Without Au and Ag r²SCAN+rVV10's error is 32%, which would miss. The 31 on bare oxides and graphite were 18% off, which passes (rev-vdW-DF2 was 29% off, and misses). The 20 prefactors of desorption were 1.5 decades off, mostly too high, which only just passes, but is no better than guessing one value for all. The 16 free-energy barriers to a first reaction on metals were 26% off, mostly too low, which misses (rev-vdW-DF2 was 26% off, mostly too low, and misses). The 14 free-energy barriers to a layer's decomposition on metals were 51% off, mostly too high, which misses, and is no better than guessing one value for all (rev-vdW-DF2 was 50% off, and misses). The worst was four times too high, in a perfect layer that left its fragments no free site, and 3 more layers gave no value. The 10 chances that a precursor reacts at a collision were 4.2 decades off, too high in 8, which misses, and is no better than guessing one value for all (rev-vdW-DF2 was 4.0 decades off, too high in 8, and misses). About half of those references are our estimates from the dose that saturates a face, whereas the calculation is for its best site. The 12 chances that H₂ or CH₄ reacts at a collision with a metal were 1.6 decades off, too high in 12, which passes (rev-vdW-DF2 was 1.0 decades off, too high in 10, and passes). The 43 full layers' densities were 27% off, which misses. On metals the outcome was right for 42 of 43 molecules that react on heating, and 18 of 27 that leave whole, which misses. Another 5 of its slowest cases hadn't ended. No rate was checked for a precursor of Mo, Ru or Hf, on a native oxide, or for any precursor on a layer. The SiOCH slab may not be in its lowest form. ", "definitions": "Energies are electronic ones, in eV, with no zero-point term. A binding energy, a top and a reaction energy count from the surface and the molecule apart, and are negative where they lie lower. A reaction's top is its highest saddle, or what stands in for one, and its products may lie higher still. Its barrier is that top above the whole molecule's bound state, as it's given. No barrier was searched between that state and the gas or a path's start, so the desorption barrier is taken as the binding's size. A reaction's values are those of the site where its path was followed, and its product may lie lower at another. A table of the fastest reaction's rates takes each method's own fastest at each temperature. A star marks what is bound to the surface, and ·H a molecule or ligand that has taken up a hydrogen.", "rates": {"about": "Rates are by transition-state theory, from each named method's energies on r²SCAN+rVV10's structures, with a value for each temperature. The spread is the range of the methods' logarithms. rev-vdW-DF2 and optB88-vdW are close kin, so their agreement shows little. Gases are ideal, with their translation, rigid rotation, symmetry number and spin. Calculated vibrations are r²SCAN+rVV10's harmonic ones, of the whole molecule and of the surface's light atoms that it engages. A small imaginary one counts as real, and any under 50 cm⁻¹ is raised to that. Estimated vibrations come from a rule of ours, which turns a gas's rigid motions into soft vibrations and is fitted to calculated ones, so their prefactors are only typical ones. On 919 calculated states, most of them outside that fit, it misses the free energy's thermal part by 12% on average (about 13-fold in a rate at 280 °C), and by far more with bulky ligands, so it's shifted to match a like calculated state where there is one. Every site is taken to cover 0.2 nm², to match the calculated one, to ignore its neighbours and to trap each molecule that strikes it while it's empty. Desorption follows from that by detailed balance. “At once” marks a constant over kT/h, about 10¹³ s⁻¹, where this theory fails and no spread is given. A reaction's rate is how fast an unreacted site is converted for good, if that were its only reaction. A product can fall back until its by-product leaves, or until a further step uses it up, which is assumed to take a second. Only the time that a site spends unreacted is counted, so a rate can exceed that step's. An H atom that splits off an arriving molecule on a metal is assumed not to return. The rate includes the wait for a molecule, so it can't exceed the collisions, and methods that all reach that limit may still differ on the barrier. Tunnelling, other conformers and a weakly bound molecule's free gliding are left out, so the spread isn't the whole error. These are single steps on an ideal face, and not rates of growth.", "celsius": [150, 250, 350], "pressures_Pa": {"precursor": 10}}, "surfaces": {"Cu(111)": {"is": "bare Cu(111)", "work_function_eV": {"r²SCAN+rVV10": 4.93}}, "SiOCH": {"is": "methylated amorphous SiO₂ (a model of SiOCH), with 2.8 Si–CH₃ and 1.4 OH per nm²", "note": "This is one patch of 1.5 nm² of one glass, whose sites differ from each other and from other patches'. It has strained small rings, and hollows about 5 Å deep. Its methyls are all on top, where a real low-k film also has them inside, and often pores.", "slab's_band_edges_from_the_vacuum_eV": {"r²SCAN+rVV10": {"highest_filled": -7.73, "lowest_empty": -1.43}, "HSE06-D3(BJ)": {"highest_filled": -8.57, "lowest_empty": -1.24}}}}, "precursor_on_the_clean_surfaces": {"Cu(111)": {"cell": "0.88 nm², 64 atoms before the gas, 4×4 k-points and 510 eV", "doubts": ["Some of these results are doubtful; see the notes after them."], "whole_molecule": {"held_by": "no bond or hydrogen bond, going by distances", "shortest_distances_Å": {"its H to the face's Cu": 2.33}, "bader_charge_of_the_bound_molecule_e": 0.0, "binding_energy_eV": {"r²SCAN+rVV10": -1.32, "rev-vdW-DF2": -1.03, "optB88-vdW": -1.34, "spread": "0.31 eV (23%)"}, "vibrations": "calculated", "desorption": {"log10_prefactor_per_second_at_250_C": 18.3, "log10_rate_constant_per_second": {"r²SCAN+rVV10": [2.8, 5.8, 7.8], "rev-vdW-DF2": [6.3, 8.6, 10.1], "optB88-vdW": [2.6, 5.6, 7.6], "spread": [3.7, 3.0, 2.5]}}}, "fastest_reaction_by_r²SCAN+rVV10_at_250_C": {"equation": "Ta(NMe₂)₅ → C₁₀H₂₉N₅Ta* + H*, by C–H scission", "doubts": ["Some of these results are doubtful; see the notes after them."], "sort": "scission of one of its C–H bonds", "lengths_at_its_top_Å": {"C–H, parting": 1.8}, "bader_charge_of_the_gas's_atoms_at_its_end_e": -0.24, "barrier_eV": {"r²SCAN+rVV10": 0.67, "rev-vdW-DF2": 0.69, "optB88-vdW": 0.75, "spread": "0.08 eV (12%)"}, "top_eV": {"r²SCAN+rVV10": -0.65, "rev-vdW-DF2": -0.34, "optB88-vdW": -0.59, "spread": "0.31 eV (48%)"}, "reaction_energy_eV": {"r²SCAN+rVV10": -0.87, "rev-vdW-DF2": -0.47, "optB88-vdW": -0.72, "spread": "0.40 eV (46%)"}, "vibrations": "calculated", "log10_prefactor_per_second_at_250_C": 12.7, "notes_on_the_results": {"doubts": ["By r²SCAN+rVV10 at 250 °C its H could return within a second, so its rate holds only if that H is carried off.", "On its path the molecule comes near its periodic image, so the values include that contact."]}}, "log10_rate_of_the_fastest_reaction_per_site_per_second": {"r²SCAN+rVV10": [4.1, 4.0, 3.8], "rev-vdW-DF2": [3.2, 2.3, 1.7], "optB88-vdW": [4.0, 4.0, 3.5], "spread": [0.9, 1.7, 2.1]}, "other_reactions": [{"equation": "Ta(NMe₂)₅ → Ta(NMe₂)₄* + NMe₂*", "doubts": ["Some of these results are doubtful; see the notes after them."], "r²SCAN+rVV10": {"top_eV": -0.1, "reaction_energy_eV": -0.8}, "notes_on_the_results": {"doubts": ["At 250 °C its product mostly falls back.", "On its path the molecule comes near its periodic image, so the values include that contact."]}}], "notes_on_the_results": {"doubts": ["The bound molecule comes within 2.6 Å of its periodic image, so its energy includes that contact."]}}, "SiOCH": {"cell": "1.45 nm², 109 atoms before the gas, 1×1 k-points and 540 eV", "whole_molecule": {"held_by": "1 hydrogen bond between its N and the face's H", "shortest_distances_Å": {"its N to the face's H": 1.73}, "bader_charge_of_the_bound_molecule_e": 0.07, "binding_energy_eV": {"r²SCAN+rVV10": -0.96, "rev-vdW-DF2": -0.87, "optB88-vdW": -1.21, "HSE06-D3(BJ)": -1.04, "ωB97M-V": -0.99, "spread": "0.34 eV (35%)"}, "vibrations": "calculated", "desorption": {"log10_prefactor_per_second_at_250_C": 19.6, "log10_rate_constant_per_second": {"r²SCAN+rVV10": [9.5, 11.4, 12.8], "rev-vdW-DF2": [10.6, 12.3, "at once"], "optB88-vdW": [6.5, 9.0, 10.7], "HSE06-D3(BJ)": [8.6, 10.7, 12.1], "ωB97M-V": [9.2, 11.2, 12.5], "spread": [4.1, 3.3, null]}}}, "fastest_reaction_by_r²SCAN+rVV10_at_250_C": {"equation": "O–H* + Ta(NMe₂)₅ → O–Ta(NMe₂)₄* + HNMe₂", "sort": "exchange of its NMe₂ with the face's O–H", "lengths_at_its_top_Å": {"O–H, parting": 1.16, "H–N, forming": 1.33, "Ta–O, forming": 3.36}, "barrier_eV": {"r²SCAN+rVV10": 0.08, "rev-vdW-DF2": 0.06, "optB88-vdW": 0.05, "HSE06-D3(BJ)": 0.07, "ωB97M-V": 0.13, "spread": "0.08 eV"}, "top_eV": {"r²SCAN+rVV10": -0.88, "rev-vdW-DF2": -0.8, "optB88-vdW": -1.16, "HSE06-D3(BJ)": -0.97, "ωB97M-V": -0.85, "spread": "0.36 eV (41%)"}, "reaction_energy_with_the_by_product_in_the_gas_eV": {"r²SCAN+rVV10": -1.38, "rev-vdW-DF2": -1.3, "optB88-vdW": -1.61, "HSE06-D3(BJ)": -1.58, "ωB97M-V": -1.5, "spread": "0.31 eV (22%)"}, "desorption_barrier_of_the_by_product_eV": {"r²SCAN+rVV10": 0.32, "rev-vdW-DF2": 0.19, "optB88-vdW": 0.34, "HSE06-D3(BJ)": 0.18, "ωB97M-V": 0.4, "spread": "0.22 eV (69%)"}, "vibrations": "calculated"}, "log10_rate_of_the_fastest_reaction_per_site_per_second": {"r²SCAN+rVV10": [4.1, 4.1, 4.0], "rev-vdW-DF2": [4.1, 4.0, 3.9], "optB88-vdW": [4.1, 4.1, 4.0], "HSE06-D3(BJ)": [4.1, 4.1, 4.0], "ωB97M-V": [4.1, 4.1, 4.0], "spread": [0.0, 0.1, 0.1]}}}, "comparison": {"about": "These are calculated steps on ideal slabs, and no forecast of whether or where a film grows, even where the methods agree. A rule that we built on such steps called 22 of 50 published cases of selective deposition rightly (44%), where always saying “no selectivity” gets 25. What follows comes from the same states as the rates above. The precursor's uptake is how often an empty site gains it for at least a second. Where the bound molecule stays that long, every collision is assumed to count, less any that a calculated saddle before that state turns back. Otherwise it's the collisions times the chance of its likeliest reaction that leaves its central atom there. It has a range where a product can fall back or carry that atom off, or where the whole molecule, if it ignored its neighbours, would fill most sites but leaves within a second, as the further step that uses that state up takes a second or no time. Where r²SCAN+rVV10 has a by-product leave within that second, its calculated exit is the further step, and gives no range.", "log10_of_the_precursor's_uptake_on_Cu(111)_over_that_on_SiOCH": {"r²SCAN+rVV10": [0.0, 0.0, -0.2], "rev-vdW-DF2": [-0.9, -1.8, -2.2], "optB88-vdW": [0.0, -0.1, -0.5], "spread": [0.9, 1.8, 2.0]}, "at_250_C": "By r²SCAN+rVV10, on Cu(111) the precursor is taken up by reacting (Ta(NMe₂)₅ → C₁₀H₂₉N₅Ta* + H*, by C–H scission), at about 10^4 s⁻¹. On Cu(111) that holds only if the H that it loses doesn't return, which is unlikely unless it reacts further, as the step is uphill in free energy even with that H gone as H₂. On SiOCH the precursor is taken up by reacting (O–H* + Ta(NMe₂)₅ → O–Ta(NMe₂)₄* + HNMe₂), at about 10^4 s⁻¹. Its calculated uptake is within tenfold on the two by r²SCAN+rVV10 and optB88-vdW, but at least tenfold faster on SiOCH by rev-vdW-DF2. It's over 1 s⁻¹ on both by all 3 methods."}, "run_times": {"about": "Measured hours of all the calculations that this pair draws on, most of which other records share. A card is a GPU.", "programs": ["dft", "dft", "PET-MAD-S 1.6.0", "dft-python", "simple-dftd3 1.7"], "r²SCAN+rVV10": {"core_hours": 807.69}, "rev-vdW-DF2": {"core_hours": 33.35}, "optB88-vdW": {"core_hours": 34.24}, "HSE06-D3(BJ)": {"core_hours": 13.53}, "ωB97M-V": {"core_hours": 35.23, "card_hours": 0.01}, "searches, and other runs": {"core_hours": 190.77, "card_hours": 0.06}}}